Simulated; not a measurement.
{"formula": "Cu2GeS3", "space_group": "Imm2", "property": "lattice thermal conductivity", "of": {"temperature_K": 600}, "method": {"name": "the phonons' Boltzmann equation with three-phonon, four-phonon and isotope scattering but none by electrons, and wave-like tunnelling between branches, on forces from r²SCAN", "program": "The DFT code, phono3py 4.13 and FourPhonon 1.3, with our own scripts for the force constants", "known_error": "In our tests near 300 K, some in PBEsol, crystals that were too anharmonic for this method or had imaginary modes came out at 0.3 to 4 times the measured value."}, "notes": ["The crystal is taken as perfectly ordered, and any mixing of its elements on one kind of site, as in a solid solution, would usually lower the conductivity, and greatly if their masses differ widely.", "In r²SCAN the crystal has no gap, or one of under 0.1 eV. Heat that electrons carry, which is most of a good metal's, is left out, and so is their scattering of phonons. In our test, InAs, InSb and black phosphorus, whose calculated gaps are under 0.1 eV, came within 13% of their measured conductivities. Cu, TiC and θ-TaN came within 15% of the lattice's part in published calculations that have that scattering, but W was 4 times as high. Al was about 2 to 3.5 times as high as published even without it. TiN, HfN, TaC and NbC, which were checked for their high values, were 4 to 9 times as high as published lattice parts.", "The supercells' electrons are smeared by 0.2 eV, which weakens any anomaly that comes from the Fermi surface.", "Wavevectors q are in the reciprocal axes of the conventional cell.", "The remaining notes are on the crystal's structure and ground state.", "r²SCAN puts Cu's and Ag's filled d levels too high, so such a compound's gap is typically 0.6 to 1.1 eV too narrow, and can close."], "caution": "Some of these results are doubtful; see the notes after them.", "structure": {"cell": {"a": 3.748, "b": 11.104, "c": 5.277}, "sites": [["Cu", "4d", 0, 0.3334, 0], ["Ge", "2a", 0, 0, 0.0305], ["S", "2b", 0, 0.5, 0.2591], ["S", "4d", 0, 0.1678, 0.2563]], "relaxed_in": "r²SCAN", "starting_structure": "a calculated one from the Materials Project"}, "values": {"conductivity_W_per_m_K": null}, "ground_state": {"method": "r²SCAN", "program": "dft", "energy_above_hull_meV_per_atom": 11, "magnetic_order": "none"}, "notes_on_the_results": {"notes": ["The conductivity isn't settled, since in displacements as large as thermal motion's at 600 K the cubic forces are 31.1% of the harmonic ones, and we trust force constants of the lattice at rest only up to 30%. Its phonons' widths are on average 7.4% of their frequencies. The fitted force constants give no imaginary phonon.", "The solution itself came to 3.12 W/(m K), as a mean over directions. That and the figures below may be far off, and count as no values. In our tests, crystals that were too anharmonic mostly came out at 0.4 to 0.9 times their measured conductivities, but CuI at 4 times. The force constants were fitted to the forces in 244 randomly displaced supercells, without the long-range forces of Born charges, which need a gap.", "By direction, the solution came to 3.34 W/(m K) along a, 3.19 along b and 2.83 along c.", "The heat capacity is 2.21 MJ/(m³ K). In displacements as large as classical thermal motion's, the cubic forces are 31% of the harmonic ones. The strongest bonds set that figure, which says little of a loosely held atom. Over all the modes, most of which carry little heat, the phonons' widths are on average 7.4% of their frequencies. Four-phonon collisions make 22% of the scattering of those that carry the heat.", "Half of the heat is carried by phonons below 40 cm⁻¹, and nine tenths below 79, in a spectrum that reaches 408 and whose widest gap runs from 185 to 243. Half is carried by free paths of over 58 nm, in modes that hold 0.39% of the heat capacity. Half is carried by phonons that are faster than 2.7 km/s, and half by those that live longer than 18 ps. These medians follow whichever modes still carry the heat, so more scattering can raise them.", "By frequency, in steps of 20 cm⁻¹ from zero, the shares of the heat are 15, 36, 27, 12, 2 and 3%, with 5% above 120. By branch, counted from the lowest at each wavevector, the first 6 carry 38, 31, 20, 2, 1 and 1%, and the other 12 together 6%.", "These are the 8 modes with the largest shares of the heat on this mesh of 2,210 wavevectors, each with its number of equivalent wavevectors, its frequency, speed and lifetime, and their joint share: branch 1 at q = (1/17, 1/5, 1/13), ×8, 21 cm⁻¹, 2.9 km/s, 57 ps, 3.1%; branch 3 at q = (0, 0, 1/13), ×2, 24 cm⁻¹, 4.9 km/s, 56 ps, 2.5%; branch 1 at q = (0, 1/5, 0), ×2, 13 cm⁻¹, 2.2 km/s, 200 ps, 2.5%; branch 2 at q = (0, 1/5, 1/13), ×4, 20 cm⁻¹, 2.6 km/s, 93 ps, 2.5%; branch 2 at q = (0, 1/5, 0), ×2, 20 cm⁻¹, 3.3 km/s, 88 ps, 2.4%; branch 2 at q = (1/17, 0, 1/13), ×4, 20 cm⁻¹, 2.9 km/s, 73 ps, 2.1%; branch 1 at q = (1/17, 0, 0), ×2, 12 cm⁻¹, 2.2 km/s, 200 ps, 2.0%; branch 3 at q = (1/17, 0, 1/13), ×4, 40 cm⁻¹, 5.4 km/s, 20 ps, 2.0%. The modes nearest Γ also stand for the longer waves that the mesh misses, so their shares, and those of the lowest frequencies, depend on the mesh. The four-phonon rates are sampled at random, so the lifetime and share of a mode that is scattered mostly that way can be far off.", "It would be 30% higher without four-phonon scattering, the same with one isotope of each element, and the same by relaxation times, which treat every collision as resisting the flow. Tunnelling between modes gives 6% of it, or 0.19 W/(m K), which is left out of the shares of the heat above. Tunnelling isn't calculated again for any figure in grains, with one isotope or without four-phonon scattering. Our own correction for the longest sound waves, which phono3py's mesh samples poorly, gives 14% of the conductivity. In grains of 100 nm, whose walls scatter every phonon, it is 1.92 W/(m K), or 62% as much.", "At 600 K its phonons are strongly damped. Heat then also shifts their frequencies, which is left out, and can change the value by a third or more.", "A separate calculation of its harmonic spectrum, by frozen waves, found no imaginary mode at its own wavevectors."]}, "run_times": {"this_property": ["Drawing of randomly displaced supercells: 1 s on 4 vCPUs (AMD EPYC).", "r²SCAN single point, 200 runs: from 7 s (18 atoms, 60 k-points) to 84 s (24 atoms, 70 k-points) on 16 vCPUs, summing to 54 min.", "r²SCAN single point, 48 runs (18 atoms, 48 k-points): 17 to 79 s each on 4 vCPUs, summing to 26 min.", "phono3py and FourPhonon, phonon Boltzmann transport with three-phonon scattering and randomly sampled four-phonon processes, after a fit of force constants to given forces (6 atoms, 2,210 three-phonon q-points): 6.6 min on 16 vCPUs (AMD EPYC).", "Together these used 18 vCPU-hours."]}}